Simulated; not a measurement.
{"material": "amorphous Sb₂₇As₁₈Se₅₅", "nominal_atomic_percent": {"As": 18.0, "Sb": 27.0, "Se": 55.0}, "how_its_cells_were_made": "A learned potential (a NEP) cooled 6 melts of about 100 atoms (starting temperature 1200 K) at 0.7 K/ps, under 0.3 GPa, and another, PET-MAD, annealed them. VASP, in r²SCAN+rVV10 without spin, then relaxed each glass's atoms and volume at 0 K. The melts were cooled under a load, which was chosen to bring six trial glasses near their measured densities. So fast a quench leaves more disorder than a real glass has, and the composition may really crystallise or unmix.", "cell": "Number 2 of 6. One cell's values scatter about the glass's.", "atoms_in_the_cell": {"As": 18, "Sb": 28, "Se": 56}, "structure": {"method": "A learned potential's quench, last relaxed in r²SCAN+rVV10 by our DFT code.", "cubic_cell_side_angstrom": 14.408, "positions_angstrom": {"As": [[6.9, 5.49, 9.6], [3.54, 3.3, 0.59], [8.13, 3.65, 8.49], [3.47, 8.35, 0.43], [0.26, 7.55, 12.74], [5.24, 6.56, 0.37], [1.71, 1.75, 14.12], [13.52, 4.67, 0.07], [1.83, 6.76, 10.95], [12.66, 6.09, 12.58], [3.74, 5.1, 13.34], [7.22, 9.88, 8.17], [1.02, 6.27, 0.37], [4.8, 10.23, 1.43], [8.34, 9.34, 0.87], [10.7, 7.68, 3.19], [11.1, 2.81, 11.38], [8.74, 10.43, 10.13]], "Sb": [[1.92, 10.61, 11.97], [4.18, 13.69, 12.4], [12.61, 10.33, 10.19], [9.61, 7.3, 9.63], [11.64, 10.44, 5.69], [6.47, 11.26, 13.1], [5.1, 10.38, 5.34], [2.5, 7.83, 3.64], [11.93, 0.22, 8.73], [5.83, 0.74, 4.7], [4.58, 2.41, 7.95], [7.88, 4.79, 1.49], [2.64, 4.65, 2.82], [14.3, 13.12, 14.38], [1.58, 4.65, 7.66], [12.97, 13.31, 3.43], [3.73, 8.14, 7.95], [5.72, 13.14, 8.26], [9.97, 13.97, 12.66], [10.33, 1.91, 1.14], [13.82, 5.91, 4.4], [8.27, 12.23, 5.66], [12.73, 2.34, 4.91], [0.69, 12.85, 8.37], [11.81, 9.98, 0.26], [2.03, 1.18, 4.1], [5.54, 3.39, 12.21], [9.51, 4.24, 5.08]], "Se": [[10.49, 1.91, 6.11], [14.39, 10.53, 0.17], [10.74, 12.93, 5.49], [0.22, 5.41, 9.76], [3.88, 8.92, 12.55], [8.57, 6.55, 3.46], [10.54, 11.44, 8.95], [9.97, 4.19, 14.4], [11.75, 7.24, 5.33], [2.75, 12.38, 14.12], [7.12, 4.21, 6.39], [10.96, 10.74, 12.41], [4.14, 13.77, 6.23], [3.27, 10.58, 3.32], [13.81, 0.18, 6.87], [13.53, 4.33, 6.66], [7.56, 5.01, 11.89], [10.19, 4.94, 8.63], [3.43, 12.14, 10.45], [1.08, 7.69, 5.74], [9.45, 1.19, 10.64], [0.21, 7.78, 2.13], [8.26, 2.79, 3.14], [3.36, 3.42, 4.97], [4.11, 0.5, 2.71], [0.63, 2.72, 2.55], [5.14, 5.7, 2.61], [7.34, 8.83, 13.08], [5.19, 7.84, 5.62], [11.78, 13.08, 1.11], [7.85, 14.25, 7.26], [0.96, 13.34, 2.36], [4.63, 4.6, 9.49], [7.66, 12.43, 11.0], [8.22, 11.72, 0.59], [6.52, 8.95, 2.48], [11.95, 1.34, 13.23], [13.59, 10.89, 4.01], [7.17, 13.25, 3.54], [8.72, 8.21, 7.34], [5.75, 2.39, 0.31], [12.11, 7.8, 9.47], [8.32, 0.65, 14.39], [12.79, 2.45, 9.73], [2.69, 1.38, 11.94], [5.68, 8.81, 9.66], [2.05, 2.23, 8.48], [1.5, 8.86, 9.74], [0.5, 3.44, 12.91], [3.24, 10.55, 7.14], [11.62, 7.32, 14.37], [5.49, 0.83, 9.82], [13.86, 10.72, 7.66], [11.8, 4.1, 3.24], [13.58, 13.34, 10.46], [9.85, 9.87, 3.68]]}}, "density": {"method": "The volume that VASP's r²SCAN+rVV10 gave after the learned potential's quench.", "known_error": "It was about 4% under the measured density in 32 chalcogenide glasses and films.", "g_per_cm3": 5.1}, "thermal_conductivity": {"method": "Calculated by the harmonic theory of Allen and Feldman, in r²SCAN+rVV10 without spin, by our plane-wave PAW DFT code. That relaxed the cell's atoms again at its volume, to 0.003 eV/Å, and found its force constants by perturbation theory, at 300 eV and Γ. They were interpolated to 4×4×4 wavevectors, with the long-ranged forces of the Born charges. A mode's diffusivity sums its couplings to the others by the heat flux, and we gave that sum's delta function a Gaussian's standard deviation of 0.34 meV, which is four spacings of the lower half of the modes. The modes have Bose–Einstein statistics, and the structure is frozen at every temperature. Anharmonicity, the long free paths of sound waves, any electrons' heat and a film's interfaces are left out.", "known_error": "It usually reads low, and it failed its check on changes. For about 35 chalcogenide glasses and films at room temperature, it gave a median of about 0.75 of the measured value, and 0.6 to 1.15 for eight in ten. Most bulk selenides read about 0.7, as did Ge₂Sb₂Te₅, the best-measured film, while one laboratory's films and two Te-rich glasses mostly read high. It followed the changes among bulk Ge–Ga–Se glasses, but among like tellurides it did worse than assuming none. Other temperatures are unchecked, and many such glasses soften or crystallise below 600 K.", "at_300_k_w_per_m_k": 0.171, "along_x_y_and_z_at_300_k_w_per_m_k": [0.161, 0.174, 0.177], "by_temperature_w_per_m_k": {"100 K": 0.154, "150 K": 0.163, "200 K": 0.167, "250 K": 0.169, "300 K": 0.171, "400 K": 0.172, "500 K": 0.172, "600 K": 0.173}}, "dielectric_response": {"method": "Perturbation theory in r²SCAN+rVV10 by our DFT code, on one shifted k-point, with the ions' part from the harmonic modes at Γ. One soft mode can dominate that part in a cell.", "known_error": "These weren't checked against measurements, and defect levels in a quenched cell's gap can inflate them. In 99 chalcogenide cells the electronic constant was a median 6% above that of a method in VASP, and the static one 9%.", "electronic_dielectric_constant": 11.4, "static_dielectric_constant": 30.9, "mean_born_charges_e": {"As": 1.03, "Sb": 3.32, "Se": -1.99}}, "run_times": ["r²SCAN+rVV10 relaxation, perturbation theory with a field and Allen–Feldman sums in our DFT code (102 atoms): 1,129 s on 16 vCPUs (AMD EPYC)."]}